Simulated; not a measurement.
{"formula": "NiPd6Ga2", "space_group": "Fmmm", "property": "magnetic moments under pressure", "method": {"name": "r²SCAN, from cells of slightly less and more volume with the shape and atoms relaxed, at 0 K", "program": "dft", "known_error": "In our tests of r²SCAN on three strongly magnetic metals, the net moment's fall with pressure was within 12% of the measured one in two of them, but three times too small in YFe₂, and in 29 crystals whose d ln m/d ln V was 1 or more, another meta-GGA found no magnetic order in half, and typically differed by a factor of two in the rest."}, "notes": ["The remaining notes are on the crystal's structure and ground state.", "r²SCAN can give a metal moments that are too large, or that the real one lacks, and can choose the wrong order."], "values": {"log_moment_slope_with_log_volume": 1.65, "hydrostatic_bulk_modulus_GPa": 169}, "structure": {"cell": {"a": 4.061, "b": 10.248, "c": 12.29}, "sites": [["Ni", "4a", 0, 0, 0], ["Pd", "8h", 0, 0.3415, 0], ["Pd", "16m", 0, 0.1512, 0.1691], ["Ga", "8i", 0, 0, 0.3432]], "relaxed_in": "r²SCAN", "starting_structure": "a calculated one from the Alexandria database"}, "ground_state": {"method": "r²SCAN", "program": "dft", "energy_above_hull_meV_per_atom": 26, "magnetic_order": "antiferromagnetic"}, "notes_on_the_results": {"notes": ["With 2% less and more volume (steps of 0.02 in ln V), and the shape and atoms relaxed, in the same magnetic order, the pressure changes by +3.56 and −3.19 GPa, which is a bulk modulus of 169 GPa. Each 1% of volume changes a by 0.34%, b by 0.29% and c by 0.36%.", "The integral of the spin density's size, which is 0.14 μB per atom, changes by −3.35% when squeezed and by +3.27% when stretched, so d ln m/d ln V is 1.65."]}, "run_times": {"this_property": ["r²SCAN relaxation in a fixed cell, 8 runs (18 atoms, 384 k-points, spin-polarised): from 42 s (1 step) to 64 s (3 steps) on 16 vCPUs (AMD EPYC), summing to 7.0 min."]}}